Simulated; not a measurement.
{"formula": "GaNb4Te6Se2", "space_group": "Imm2", "property": "relaxed structure and formation energy", "method": {"name": "r²SCAN+rVV10", "program": "dft", "known_error": "On compounds with a large volume per atom in our tests, it missed measured formation enthalpies by 0.06 eV per atom and volumes by 1.7% on average. Its competing phases and elements may have used any of our builds. Put on one zero, their energies agreed within 0.13 meV per atom in nine of ten, but about one magnetic run in fifty ended in another state."}, "notes": ["A learned potential took the relaxation's first steps, and DFT finished it. No distortion of lower symmetry was looked for, except any that an order of spins or orbitals brings, so the crystal may be unstable against one.", "The values with spin–orbit coupling rest on a further run, with no atom moved and the spins started along c. All the others leave it out.", "The hull is built from a list of measured and predicted phases of these elements, in the same method. Most of those were relaxed by a learned potential and then loosely by DFT, which in a few left the potential's cell as it was.", "In our tests the cohesive energies of 22 transition metals missed by 0.4 eV per atom on average, and a compound carries its elements' errors in proportion.", "A label such as Nb1 counts that element's sites, in the structure's order.", "Our list of phases has no other structure of this formula, so none was compared.", "r²SCAN+rVV10 can choose the wrong magnetic order, or give one to a crystal that really has none."], "caution": "Some of these results are doubtful; see the notes after them.", "values": {"formation_energy_eV_per_atom": -0.673, "energy_above_hull_meV_per_atom": 0, "cohesive_energy_eV_per_atom": 4.56, "band_gap_eV": 0.19, "gap_is_direct": false, "least_direct_gap_eV": 0.23, "density_g_per_cm3": 6.7, "volume_Å3_per_atom": 26.04, "magnetic_order": "ferromagnetic", "kind_of_order_is_decided_in_this_method": true, "net_moment_μB_per_formula_unit": 1.0, "formation_energy_with_spin_orbit_eV_per_atom": -0.667, "band_gap_with_spin_orbit_eV": 0.17, "dimensions_of_bonding": 3, "is_polar": true, "nearest_neighbours_Å": {"Nb–Se": 2.52, "Ga–Te": 2.6, "Nb–Te": 2.73}, "neighbours": {"Ga": "4 Te (2 at 2.60 and 2 at 2.61 Å) [GaTe₄ tetrahedron, angles 104 to 116°]", "Nb1": "2 Se at 2.56 Å, 4 Te (1 at 2.75, 1 at 3.01 and 2 at 3.03 Å) and 3 Nb (1 at 2.89 and 2 at 3.07 Å) [NbSe₂Te₄ octahedron, uneven bonds, angles 71 to 109°]", "Nb2": "1 Se at 2.52 Å, 5 Te (2 at 2.73, 2 at 2.95 and 1 at 3.01 Å) and 3 Nb (2 at 3.07 and 1 at 3.36 Å) [NbSeTe₅ octahedron, uneven bonds, angles 74 to 107°]", "Te1 and Te3": "1 Ga at 2.60 to 2.61 Å and 3 Nb at 2.95 to 3.03 Å", "Te2": "3 Nb (2 at 2.73 and 1 at 2.75 Å)", "Se": "3 Nb (1 at 2.52 and 2 at 2.56 Å)"}, "lowest_mixture_of_other_formulas": [{"formula": "GaNb4Te4Se4", "space_group": "F-43m", "share_of_atoms": 0.5, "formation_energy_eV_per_atom": -0.793, "structure_is_from": "our own calculations"}, {"formula": "GaNb2Te4", "space_group": "P2_1/c", "share_of_atoms": 0.269, "formation_energy_eV_per_atom": -0.556, "structure_is_by_analogy": true}, {"formula": "NbTe2", "space_group": "C2/m", "share_of_atoms": 0.231, "formation_energy_eV_per_atom": -0.547, "structure_is_from": "the Materials Project"}], "energy_above_that_mixture_meV_per_atom": 0}, "structure": {"cell": {"a": 7.748, "b": 7.928, "c": 11.022}, "sites": [["Ga", "2a", 0, 0, 0], ["Nb", "4c", 0.1863, 0, 0.4145], ["Nb", "4d", 0, 0.2121, 0.6073], ["Te", "4c", 0.2646, 0, 0.1466], ["Te", "4c", 0.2678, 0, 0.6575], ["Te", "4d", 0, 0.2787, 0.8757], ["Se", "4d", 0, 0.2621, 0.3819]], "relaxed_in": "r²SCAN+rVV10", "before_relaxation": {"source": "a guess, made by putting other elements into another crystal's structure, and relaxing or resizing it with learned potentials", "space_group": "Imm2", "cell": {"a": 7.817, "b": 7.965, "c": 11.088}, "sites": [["Ga", "2a", 0, 0, 0], ["Nb", "4c", 0.1881, 0, 0.4107], ["Nb", "4d", 0, 0.2111, 0.6071], ["Te", "4c", 0.2661, 0, 0.144], ["Te", "4c", 0.2667, 0, 0.6526], ["Te", "4d", 0, 0.2785, 0.8735], ["Se", "4d", 0, 0.2586, 0.3825]]}}, "notes_on_the_results": {"notes": ["Through its 4 Te, Ga shares corners with 12 Nb. Through its 4 Te and 2 Se, Nb1 shares edges with 6 Nb, and corners with 3 Ga. Through its 5 Te and 1 Se, Nb2 shares edges with 6 Nb, and corners with 3 Ga.", "The formation energy is relative to α-Ga, bcc Nb, trigonal Te and trigonal Se.", "The relaxed crystal is itself among the listed phases, one built by analogy with a form of GaTa₄Te₆Se₂.", "The band gap is indirect, from a point near k = (0, 0, 0.5) to the zone-boundary point k = (0, 0, 1). At their nearest, the two edges' k-points lie 0.29 Å⁻¹ apart. Both edges of the gap belong to the majority spin. The least direct gap within one spin lies at the zone-boundary point k = (0, 0, 1). Here k is in the reciprocal axes of the conventional cell.", "Spin–orbit coupling changes the gap by at most a third, and on average narrows the direct gaps by under a third of the least one, so the bands are taken not to be inverted by it.", "In r²SCAN+rVV10, a gap as narrow as this crystal's is often half the real one, or less."]}, "run_times": {"relaxation_and_ground_state": ["The learned potential PET-MAD, first guess at the structure, which DFT may not use (13 atoms): 9 s on 4 vCPUs (AMD EPYC).", "r²SCAN+rVV10 single point, 4 runs (13 atoms): from 11 s (48 k-points, light settings) to 25 s (3×3×3 k-mesh, spin-polarised) on 4 vCPUs (AMD EPYC), summing to 80 s.", "r²SCAN+rVV10 single point, 10 runs (spin-polarised): from 16 s (13 atoms, 48 k-points, light settings) to 45 s (26 atoms, 64 k-points) on 16 vCPUs (AMD EPYC), summing to 4.6 min.", "r²SCAN+rVV10 relaxation (13 atoms, 72 k-points, spin-polarised, 8 steps): 41 s on 16 vCPUs (AMD EPYC).", "r²SCAN+rVV10 single point with band energies, 3 runs (13 atoms, spin-polarised): from 17 s (48 k-points, bands at 16 k-points) to 49 s (128 k-points, bands at 94 k-points) on 16 vCPUs (AMD EPYC), summing to 98 s.", "r²SCAN+rVV10+SOC single point with band energies, 2 runs (13 atoms, 48 k-points): 41 s (bands at 16 k-points) and 47 s (with a search for the band edges over many further k-points) on 16 vCPUs (AMD EPYC).", "Together these used 2.3 vCPU-hours."]}}